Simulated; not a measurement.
{"formula": "NiSe2", "space_group": "Pnnm", "property": "electric field gradients and quadrupole couplings", "method": {"name": "r²SCAN", "program": "our DFT code", "known_error": "In our tests on 74 crystals, none a known magnet or with a U, 83 quadrupole couplings lay typically 10% from the measured ones, but small ones can be far off, and in four salts with nearly degenerate d orbitals Fe's Mössbauer splittings were mostly 1.6 to 3 times too large."}, "notes": ["The gradients are for atoms at rest. Vzz is the tensor's principal value of largest size. A coupling is the size of eQVzz/h, for the isotope's tabulated quadrupole moment Q (Stone, IAEA, INDC(NDS)-0833, 2021).", "The gradient at Ni is less sure than the known error says. In our repeats of gradients over 0.3 × 10²¹ V/m² that passed our other checks, our DFT code's and VASP's sizes differed by over a quarter at 17 of 48 sites of Ni and 12 of 44 of Ir, against 4% of all others.", "The gradients are those of the magnetic state, whose order, uneven filling of the orbitals or slight distortion can give a site a gradient or an asymmetry that the structure's symmetry forbids. Where it makes a site's atoms differ, the largest is given. An NQR line leaves out the hyperfine field of that order, which would split it.", "The remaining notes are on the crystal's structure and ground state.", "r²SCAN's large moments can open a gap in a chalcogenide or pnictide of Fe, Co or Ni that is really a metal, as FeSe is, though a real gap may also be over twice as wide.", "r²SCAN can choose the wrong magnetic order, or give one to a crystal that really has none."], "caution": "The crystal's structure or ground state is in some doubt; see the notes after the results.", "structure": {"cell": {"a": 4.946, "b": 6.053, "c": 3.74}, "sites": [["Ni", "2a", 0, 0, 0], ["Se", "4g", 0.1948, 0.3817, 0]], "relaxed_in": "r²SCAN", "starting_structure": "a calculated one from the Materials Project"}, "values": {"sites": {"Ni": {"Vzz_1e21_V_per_m2": 1.58, "asymmetry": 0.39, "Vzz_axis": "at 18° to its shortest bond (to Se)", "isotope": "61Ni", "quadrupole_coupling_size_MHz": 6.18, "highest_NQR_line_MHz": 3.17}, "Se": {"Vzz_1e21_V_per_m2": 41.7, "asymmetry": 0.14}}}, "ground_state": {"method": "r²SCAN", "program": "our DFT code", "energy_above_hull_meV_per_atom": 0, "magnetic_order": "antiferromagnetic"}, "notes_on_the_results": {"notes": ["By Löwdin's projections, Ni's d orbitals hold 8.63 electrons, and dxy + dx²−y² − (dxz + dyz)/2 − dz² is +0.03, with z along the axis of Vzz. These counts move charge from anions to cations, so they compare only between sites with like neighbours, and to about 0.03 electron. A positive imbalance makes Vzz more positive, but uneven p orbitals, which aren't counted, often outweigh it.", "The remaining notes are on the crystal's structure and ground state.", "A non-collinear magnetic order, of which none was calculated, is likely to be lower.", "In its magnetic order, a distortion strains the crystal by up to 0.4% and shifts atoms by up to 0.03 Å, which is averaged out in the structure that is given."]}, "run_times": {"this_property": ["Our DFT code, r²SCAN single point with electric field gradients (24 atoms, 128 k-points, spin-polarised): 91 s on 16 vCPUs (AMD EPYC).", "Our DFT code, r²SCAN single point (24 atoms, 128 k-points, spin-polarised): 2.9 min on 16 vCPUs (Intel Xeon).", "Together these used 70 vCPU-minutes."]}}